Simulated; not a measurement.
{"material": "Co₂P on β-Ga₂O₃(100)", "family": "contacts to zinc oxide and gallium oxide", "design": {"semiconductor": "beta-Ga2O3", "face": "(100)", "contact": "Co2P"}, "name": "Co₂P on β-Ga₂O₃(100)", "semiconductor": "beta-Ga2O3", "semiconductor_face": "(100)", "contact": "Co2P", "contact_structure": "relaxed from COD 9009202", "contact_space_group": "Pnma", "spin": "collinear, started from parallel moments", "terminating_element": null, "segregated_element": null, "method": "Periodic cells of alternating semiconductor and contact, each with two interfaces and its own orientation of the contact, which takes the strain. The learned potential PET-MAD chose each cell's endings and arrangement. The DFT code then relaxed all but the semiconductor's middle in r²SCAN (PAW, 480 eV). A barrier joins r²SCAN's Fermi level to the bulk's HSE06 band edges through the electrostatic potential in that middle. It and the interface energy are means of the cell's two interfaces. The interface energy is against the bulk semiconductor and the strained contact, whose strain energy is r²SCAN's, at the chemical potentials given, which are in the middle of any range that is left free, and against the pure element for any added atoms. What any stress in that crystal adds to their difference is taken out. The comparison with measurements doesn't test that strain energy. The interface energy with no reservoir has each cell at the potentials that favour it least, of those that the two crystals allow. A relaxation has settled once its forces are under 0.12 eV/Å and the next step promises under 0.03 eV, or once they are under 0.35 eV/Å and two steps have gained under 0.03 eV.", "check_against_measurements": {"summary": "This method failed its comparison with measurements on such contacts. Against published electron barriers of 28 contacts on ZnO and β-Ga₂O₃, it was 0.57 eV off (root mean square), and 0.28 eV too low on average. The difference between two contacts was 0.75 eV off, which is worse than the 0.25 eV of predicting none, as it makes barriers vary with the metal far more than measured ones do. Compounds and interface energies are unchecked. That comparison came before the search was made to favour stoichiometric faces, and a rerun of most of its cases was still worse than predicting none. The calculated gaps of ZnO and β-Ga₂O₃ are only 2.50 and 4.19 eV, against a measured 3.35 (as quoted in Allen's thesis, University of Canterbury, 2008) and 4.88 (as quoted by Mock et al., Physical Review B 96, 245205, 2017), so hole barriers are probably too low. So these values are this method's, and aren't known to be a real contact's.", "properties": {}}, "notes": ["with one cell, the barrier is that of the arrangement found, and another search could give a different one", "every interface is clean and at 0 K; the search lets the outer 3 to 4 Å of each crystal mix, which for a reactive metal can take up most or all of the contact, as that may be only 11 Å thick", "the search is short and can miss the lowest arrangement, and the barriers have no image lowering or band bending", "the k-mesh is shifted to leave out the zone's centre, so states at a band's very edge aren't sampled; a negative barrier means that the Fermi level lies in the band, and its size is rough", "in choosing the cells, any more or less O than a stoichiometric face has was priced at whichever end of the semiconductor's range of chemical potentials favours it least"], "caution": "Some of these results are doubtful; see the notes after them.", "electron_barrier_eV": 1.43, "hole_barrier_eV": 2.76, "hse06_band_gap_eV": 4.19, "interface_energy_J_per_m2": 1.63, "interface_energy_with_no_reservoir_J_per_m2": 2.11, "values_are": "means over the cells", "cells_without_a_result": 0, "barrier_standard_error_eV": 0.68, "barrier_standard_error_is": "from the difference between a cell's two interfaces", "chemical_potentials_against_the_elements_eV": {"Ga": -2.61, "O": -1.74, "Co": -0.3, "P": -0.61}, "cells": [{"contact_face": "(010)", "contact_strains_percent": [2.6, -6.6], "area_angstrom2": 35.3, "formula": "Co25Ga32O48P16", "electron_barrier_eV": 1.43, "hole_barrier_eV": 2.76, "interface_energy_J_per_m2": 1.63, "rough_electron_barriers_at_the_semiconductors_upper_and_lower_faces_from_the_field_in_its_middle_eV": [0.75, 2.11], "k_mesh": [6, 4, 1], "largest_force_eV_per_angstrom": 0.067, "relaxation_settled": true, "thickest_mixed_layer_angstrom": 0.0, "contact_atoms": 41, "contact_atoms_over_3.6_angstrom_from_the_semiconductors": 36, "structure_from_the_learned_potential": {"lattice_angstrom": [[0.0, 5.808, 0.0], [-6.077, 0.0, 0.0], [-1.611, 1.163, 38.454]], "species": ["Co", "Co", "Co", "Co", "P", "P", "P", "P", "O", "O", "O", "O", "Ga", "Ga", "Ga", "Ga", "O", "O", "O", "O", "Ga", "Ga", "Ga", "Ga", "O", "O", "O", "O", "O", "O", "O", "O", "Ga", "Ga", "Ga", "Ga", "O", "O", "O", "O", "Ga", "Ga", "Ga", "Ga", "O", "O", "O", "O", "O", "O", "O", "O", "Ga", "Ga", "Ga", "Ga", "O", "O", "O", "O", "Ga", "Ga", "Ga", "Ga", "O", "O", "O", "O", "O", "O", "O", "O", "Ga", "Ga", "Ga", "Ga", "O", "O", "O", "O", "Ga", "Ga", "Ga", "O", "Ga", "O", "O", "O", "Co", "P", "P", "P", "Co", "Co", "Co", "P", "Co", "P", "Co", "Co", "P", "Co", "Co", "Co", "Co", "P", "Co", "Co", "P", "P", "Co", "Co", "P", "Co", "Co", "Co", "Co", "P", "Co", "Co", "P"], "cartesian_positions_angstrom": [[-3.457, 4.635, -14.888], [-2.358, 1.582, -14.863], [-1.011, 5.12, -14.826], [-4.794, 2.269, -14.818], [-0.707, 2.971, -14.811], [-5.154, 0.134, -14.82], [-3.354, 2.98, -13.421], [-2.362, 0.026, -13.352], [-1.483, 1.672, -10.976], [-4.585, 1.663, -10.968], [-1.487, 4.213, -10.952], [-4.591, 4.214, -10.942], [-3.037, 2.941, -10.82], [-6.072, 2.937, -10.685], [-1.511, 0.045, -10.056], [-4.565, 0.04, -10.054], [-3.036, 0.054, -9.018], [-0.001, 0.059, -8.993], [-3.037, 2.915, -8.871], [-6.076, 2.914, -8.801], [-1.538, 2.943, -7.81], [-4.537, 2.943, -7.811], [-3.038, 5.762, -7.056], [-0.001, 5.751, -7.051], [-4.55, 4.555, -6.949], [-1.526, 4.554, -6.947], [-4.55, 1.344, -6.864], [-1.527, 1.345, -6.864], [-3.038, 0.16, -5.039], [0.001, 0.158, -5.046], [-3.038, 2.77, -4.931], [0.0, 2.77, -4.931], [-1.519, 1.561, -4.864], [-4.557, 1.561, -4.864], [-3.038, 4.38, -4.054], [0.0, 4.38, -4.054], [-1.519, 4.423, -3.02], [-4.557, 4.423, -3.02], [-1.519, 1.426, -2.931], [-4.557, 1.426, -2.931], [0.0, 1.469, -1.897], [-3.038, 1.469, -1.897], [-1.519, 4.288, -1.087], [-4.557, 4.288, -1.087], [0.0, 3.079, -1.02], [-3.038, 3.079, -1.02], [0.0, 5.69, -0.913], [-3.038, 5.69, -0.913], [-1.519, 4.504, 0.913], [-4.557, 4.504, 0.913], [-1.519, 1.308, 1.02], [-4.557, 1.308, 1.02], [0.0, 0.099, 1.087], [-3.038, 0.099, 1.087], [-1.519, 2.918, 1.897], [-4.557, 2.918, 1.897], [0.0, 2.961, 2.931], [-3.038, 2.961, 2.931], [0.0, 5.772, 3.02], [-3.038, 5.772, 3.02], [-4.557, 0.006, 4.054], [-1.519, 0.006, 4.054], [0.0, 2.826, 4.864], [-3.038, 2.826, 4.864], [-4.557, 1.616, 4.931], [-1.519, 1.616, 4.931], [-4.556, 4.234, 5.067], [-1.521, 4.232, 5.058], [-0.01, 3.043, 6.881], [-3.028, 3.041, 6.891], [-0.009, 5.636, 6.999], [-3.03, 5.641, 7.003], [-4.556, 4.442, 7.044], [-1.521, 4.43, 7.049], [-0.024, 1.452, 7.824], [-3.018, 1.452, 7.841], [-4.568, 1.494, 8.835], [-1.512, 1.487, 8.924], [-4.554, 4.304, 9.0], [-1.512, 4.311, 9.038], [-6.057, 4.39, 10.039], [-3.046, 4.293, 10.054], [-4.543, 1.429, 10.708], [-6.032, 0.218, 10.928], [-1.569, 1.367, 10.854], [-3.09, 0.117, 10.951], [-3.079, 2.664, 10.975], [-6.002, 2.835, 11.11], [-0.502, 3.12, 12.983], [-2.268, 4.151, 13.314], [-1.15, 1.101, 13.427], [-5.387, 3.844, 14.698], [-0.994, 5.181, 14.803], [-5.736, 1.71, 14.845], [-2.096, 2.52, 14.84], [-3.743, 1.11, 14.846], [-3.511, 4.761, 14.865], [-2.318, 4.143, 16.592], [-2.621, 0.514, 16.597], [-4.006, 2.756, 16.552], [-0.687, 1.223, 16.655], [-5.068, 5.713, 16.616], [-0.362, 3.417, 16.592], [-2.041, 2.449, 18.335], [-3.406, 4.73, 18.345], [-3.735, 1.113, 18.346], [-5.66, 1.844, 18.37], [-0.959, 5.35, 18.349], [-5.339, 4.025, 18.337], [-2.292, 4.134, 20.092], [-2.632, 0.513, 20.092], [-3.983, 2.801, 20.101], [-0.705, 1.239, 20.102], [-5.075, 5.72, 20.108], [-0.361, 3.431, 20.092], [-2.027, 2.448, 21.881], [-3.397, 4.716, 21.837], [-3.718, 1.085, 21.852], [-5.658, 1.848, 21.823], [-0.955, 5.395, 21.861], [-5.356, 4.028, 21.844]]}, "structure_relaxed_in_r2scan": {"lattice_angstrom": [[0.0, 5.808, 0.0], [-6.077, 0.0, 0.0], [-1.854, 1.194, 38.672]], "species": ["Co", "Co", "Co", "Co", "P", "P", "P", "P", "O", "O", "O", "O", "Ga", "Ga", "Ga", "Ga", "O", "O", "O", "O", "Ga", "Ga", "Ga", "Ga", "O", "O", "O", "O", "O", "O", "O", "O", "Ga", "Ga", "Ga", "Ga", "O", "O", "O", "O", "Ga", "Ga", "Ga", "Ga", "O", "O", "O", "O", "O", "O", "O", "O", "Ga", "Ga", "Ga", "Ga", "O", "O", "O", "O", "Ga", "Ga", "Ga", "Ga", "O", "O", "O", "O", "O", "O", "O", "O", "Ga", "Ga", "Ga", "Ga", "O", "O", "O", "O", "Ga", "Ga", "Ga", "O", "Ga", "O", "O", "O", "Co", "P", "P", "P", "Co", "Co", "Co", "P", "Co", "P", "Co", "Co", "P", "Co", "Co", "Co", "Co", "P", "Co", "Co", "P", "P", "Co", "Co", "P", "Co", "Co", "Co", "Co", "P", "Co", "Co", "P"], "cartesian_positions_angstrom": [[-3.214, 4.6, -15.0], [-2.137, 1.686, -14.997], [-0.769, 5.179, -14.961], [-4.584, 2.276, -14.959], [-0.474, 3.05, -14.773], [-4.884, 0.146, -14.79], [-3.215, 2.978, -13.5], [-2.122, 0.077, -13.505], [-1.487, 1.679, -10.95], [-4.582, 1.673, -10.955], [-1.492, 4.209, -10.936], [-4.585, 4.212, -10.937], [-3.04, 2.941, -10.805], [-6.071, 2.941, -10.678], [-1.513, 0.043, -10.057], [-4.563, 0.043, -10.059], [-3.038, 0.053, -9.007], [0.0, 0.055, -8.988], [-3.04, 2.918, -8.857], [-6.075, 2.916, -8.791], [-1.538, 2.945, -7.811], [-4.54, 2.945, -7.807], [-3.041, 5.763, -7.056], [-0.003, 5.754, -7.052], [-4.554, 4.558, -6.941], [-1.529, 4.557, -6.945], [-4.553, 1.341, -6.858], [-1.528, 1.341, -6.86], [-3.039, 0.168, -5.021], [-0.001, 0.166, -5.028], [-3.038, 2.77, -4.931], [0.0, 2.77, -4.931], [-1.519, 1.561, -4.864], [-4.557, 1.561, -4.864], [-3.038, 4.38, -4.054], [0.0, 4.38, -4.054], [-1.519, 4.423, -3.02], [-4.557, 4.423, -3.02], [-1.519, 1.426, -2.931], [-4.557, 1.426, -2.931], [0.0, 1.469, -1.897], [-3.038, 1.469, -1.897], [-1.519, 4.288, -1.087], [-4.557, 4.288, -1.087], [0.0, 3.079, -1.02], [-3.038, 3.079, -1.02], [0.0, 5.69, -0.913], [-3.038, 5.69, -0.913], [-1.519, 4.504, 0.913], [-4.557, 4.504, 0.913], [-1.519, 1.308, 1.02], [-4.557, 1.308, 1.02], [0.0, 0.099, 1.087], [-3.038, 0.099, 1.087], [-1.519, 2.918, 1.897], [-4.557, 2.918, 1.897], [0.0, 2.961, 2.931], [-3.038, 2.961, 2.931], [0.0, 5.772, 3.02], [-3.038, 5.772, 3.02], [-4.557, 0.006, 4.054], [-1.519, 0.006, 4.054], [0.0, 2.826, 4.864], [-3.038, 2.826, 4.864], [-4.557, 1.616, 4.931], [-1.519, 1.616, 4.931], [-4.557, 4.229, 5.056], [-1.522, 4.227, 5.043], [-0.009, 3.043, 6.871], [-3.028, 3.042, 6.878], [-0.01, 5.636, 6.982], [-3.026, 5.647, 6.982], [-4.552, 4.446, 7.047], [-1.521, 4.429, 7.052], [-0.033, 1.45, 7.826], [-3.016, 1.451, 7.848], [-4.573, 1.501, 8.814], [-1.515, 1.486, 8.92], [-4.542, 4.296, 8.983], [-1.518, 4.308, 9.022], [-6.054, 4.382, 10.013], [-3.041, 4.284, 10.068], [-4.548, 1.426, 10.691], [-6.032, 0.211, 10.895], [-1.577, 1.344, 10.888], [-3.105, 0.12, 10.922], [-3.079, 2.654, 10.961], [-5.992, 2.84, 11.096], [-0.402, 3.34, 12.989], [-2.262, 4.257, 13.358], [-1.117, 1.243, 13.424], [-5.324, 3.997, 14.733], [-0.967, 5.347, 14.907], [-5.713, 1.855, 14.907], [-2.062, 2.587, 14.912], [-3.721, 1.192, 14.791], [-3.439, 4.876, 14.941], [-2.28, 4.27, 16.645], [-2.658, 0.63, 16.652], [-4.003, 2.885, 16.645], [-0.728, 1.376, 16.674], [-5.096, 5.806, 16.665], [-0.322, 3.535, 16.641], [-2.017, 2.528, 18.39], [-3.374, 4.808, 18.436], [-3.749, 1.169, 18.413], [-5.682, 1.897, 18.442], [-0.959, 5.437, 18.394], [-5.306, 4.065, 18.428], [-2.272, 4.266, 20.212], [-2.647, 0.629, 20.192], [-3.994, 2.904, 20.154], [-0.718, 1.365, 20.216], [-5.061, 5.817, 20.171], [-0.34, 3.534, 20.197], [-2.056, 2.546, 21.912], [-3.366, 4.794, 21.978], [-3.744, 1.147, 21.987], [-5.691, 1.891, 21.975], [-0.928, 5.456, 21.916], [-5.317, 4.055, 21.983]]}}], "notes_on_the_results": {"notes": ["the search could add or remove atoms at the chemical potentials given, as if from a reservoir, and the interface energy includes what that gained; had the two crystals been their only source, with pure elements left over, the same cells would give 2.11 J/m², or less if those elements reacted in turn", "the valence edge is the highest level on the k-mesh, without spin–orbit coupling, so the gap and the hole barrier may be a little over this method's converged values", "the learned potential has no spin; in r²SCAN the moments were started parallel, and some may have turned over; no other start was tried, though another order may lie lower, and the real crystal may be antiferromagnetic or nonmagnetic"]}, "run_times": ["structure search with the learned potential PET-MAD (121 atoms): 402 s on 16 vCPUs (Intel Xeon).", "r²SCAN relaxation (121 atoms): 634 s on 16 vCPUs (Intel Xeon).", "r²SCAN single point (121 atoms): 7,476 s on 16 vCPUs (Intel Xeon).", "r²SCAN relaxation of the bulk contact, strained and unstrained, in the DFT code (12 atoms): 398 s on 4 vCPUs (AMD EPYC)."]}